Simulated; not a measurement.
{"formula": "Cu2O(PO4)", "space_group": "Pnnm", "property": "electronic permittivity and Born charges", "method": {"name": "HSE06 perturbation theory, with the ions held, on the structure from r²SCAN, in its magnetic order and averaged over that order's domains", "program": "dft", "known_error": "In our tests of HSE06 on 15 magnetic insulators, beside four in which it gave no value or didn't finish, the electronic permittivity was typically 6% from the measured one, and no crystal's mean error was much over 10%, except in two compounds of Eu, whose values were 20 and 51% too high."}, "notes": ["The indices and the reflectance, at normal incidence, hold well below the gap and above the vibrations, and the polarisability is by Clausius and Mossotti's relation. A single permittivity is a mean over directions, and the single index and the reflectance follow from the mean electronic permittivity. The principal indices are listed lowest first, and the birefringence is their spread.", "Tensors have x along a and y in the plane of a and b, and a Born tensor is that of the atom at its site's listed position, with a row for each direction of the field. An element's sites are numbered in the structure's order.", "The structure's stability wasn't tested in HSE06.", "The remaining notes are on the crystal's structure and ground state.", "r²SCAN can choose the wrong magnetic order, or give one to a crystal that really has none."], "caution": "Some of these results are doubtful; see the notes after them.", "values": {"electronic_permittivity": 5.85, "refractive_index": 2.42, "principal_refractive_indices": [2.046, 2.405, 2.753], "birefringence": 0.707, "reflectance_below_the_gap": 0.172, "electronic_polarisability_Å3_per_formula_unit": 14.2, "electronic_permittivity_tensor": [[7.58, 0, 0], [0, 4.19, 0], [0, 0, 5.79]], "born_charges_e": [{"site": "Cu1", "mean": 2.11, "tensor": [[0.84, -2.12, 0], [-1.07, 1.91, 0], [0, 0, 3.56]]}, {"site": "Cu2", "mean": 2.49, "tensor": [[2.79, -0.82, 0], [0.54, 2.35, 0], [0, 0, 2.32]]}, {"site": "P", "mean": 2.87, "tensor": [[1.27, -0.01, 0], [1.36, 3.98, 0], [0, 0, 3.36]]}, {"site": "O1", "mean": 0.31, "tensor": [[1.73, 1.25, 0], [1.39, -0.32, 0], [0, 0, -0.48]]}, {"site": "O2", "mean": -1.94, "tensor": [[-1.18, 0.48, 0], [0.6, -2.09, 0], [0, 0, -2.55]]}, {"site": "O3", "mean": -2.12, "tensor": [[-3.13, 1.13, 0], [-1.84, -2.28, 0], [0, 0, -0.93]]}, {"site": "O4", "mean": -1.86, "tensor": [[-1.17, 0.99, -0.23], [0.11, -1.78, 0.65], [0.75, 0.28, -2.64]]}]}, "structure": {"cell": {"a": 7.959, "b": 8.49, "c": 5.682}, "sites": [["Cu", "4e", 0, 0, 0.246], ["Cu", "4g", 0.3485, 0.1118, 0], ["P", "4g", 0.2732, 0.7482, 0], ["O", "4g", 0.1198, 0.0827, 0], ["O", "4g", 0.3705, 0.5852, 0], ["O", "4g", 0.4075, 0.8816, 0], ["O", "8h", 0.1686, 0.7578, 0.2226]], "relaxed_in": "r²SCAN", "starting_structure": "a calculated one from the Alexandria database"}, "ground_state": {"method": "r²SCAN", "program": "dft", "energy_above_hull_meV_per_atom": 38, "magnetic_order": "antiferromagnetic"}, "notes_on_the_results": {"notes": ["Where the gap without exact exchange is narrow or closed, as it is here, HSE06's electronic permittivity can be far off.", "The remaining notes are on the crystal's structure and ground state.", "In its magnetic order, a distortion shifts atoms by up to 0.01 Å, which is averaged out in the structure that is given.", "Without a U, the gap in r²SCAN of a compound with moments on an open d shell can be several times too narrow."]}, "run_times": {"this_property": ["HSE06 single point (64 atoms, 18 k-points, spin-polarised): 16 min on 16 vCPUs (Intel Xeon).", "HSE06 DFPT permittivity and Born charges with their ground state (64 atoms, 18 k-points, further k-points of its own for the field's response, spin-polarised): 92 min on 32 vCPUs (Intel Xeon).", "Together these used 53 vCPU-hours."]}}